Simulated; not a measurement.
{"formula": "Ca2PdNbO6", "space_group": "P2_1/m", "property": "refractive index and optical absorption", "method": {"name": "r²SCAN by independent particles, moved to HSE06's gap, without excitons, local fields, phonons or spin–orbit coupling", "program": "dft", "known_error": "We have no test on magnets, and in our tests on 54 other crystals with direct gaps over 1.2 eV, it missed the refractive index measured below the gap by 3% on average."}, "notes": ["The onsets share the error of HSE06's gap. In our one test on a magnet of a 4d or 5d metal HSE06's gap was about 2 eV wider than the measured one, and in 44 magnetic insulators of 3d metals it missed by 0.7 eV on average.", "The remaining notes are on the crystal's structure and ground state.", "r²SCAN can choose the wrong magnetic order, or give one to a crystal that really has none."], "caution": "Some of these results are doubtful; see the notes after them.", "values": {"refractive_index_at_long_wavelengths": 2.64, "electronic_permittivity": 6.95, "refractive_index_at_589_nm": 3.76, "refractive_index_at_589_nm_by_polarisation": {"at 45° from c": 2.92, "along b": 3.02, "at 42° from a": 4.98}, "birefringence_at_long_wavelengths": 0.386, "birefringence_at_589_nm": 2.057, "abbe_number": null, "onset_of_direct_absorption_at_1_per_μm_eV": 1.86, "onset_above_band_gap_eV": 0.28, "onset_of_direct_absorption_at_10_per_μm_eV": 2.16, "direct_absorption_at_589_nm_per_μm": 5.1, "efficiency_of_an_ideal_solar_cell_0.5_μm_thick_by_direct_absorption_percent": 21.6}, "structure": {"cell": {"a": 5.492, "b": 7.67, "c": 5.752, "beta": 93.1}, "sites": [["Ca", "2e", 0.0049, 0.25, 0.4283], ["Ca", "2e", 0.4727, 0.25, 0.9445], ["Pd", "2a", 0, 0, 0], ["Nb", "2d", 0.5, 0, 0.5], ["O", "2e", 0.6001, 0.25, 0.5348], ["O", "2e", 0.883, 0.25, 0.0388], ["O", "4f", 0.2155, 0.0501, 0.6794], ["O", "4f", 0.3079, 0.0526, 0.2059]], "relaxed_in": "r²SCAN", "starting_structure": "a calculated one from the Open Quantum Materials Database"}, "ground_state": {"method": "r²SCAN", "program": "dft", "energy_above_hull_meV_per_atom": 63, "magnetic_order": "antiferromagnetic"}, "notes_on_the_results": {"notes": ["Every transition is moved up by 1.12 eV, which makes the least direct gap 1.61 eV, as in HSE06. The band gap in HSE06 is 1.58 eV, and without phonons nothing is absorbed between the two.", "The transition across r²SCAN's least direct gap is forbidden or nearly so: its Kane energy 2|p|²/m is under 0.01 eV. No transition at that point up to 3.0 eV higher has a mean Kane energy of 1 eV.", "Some polarisation reaches 1 per μm at 1.84 eV, and at 1.98 eV all of them do, a spread of 0.14 eV. The first polarisation lies at 38° from c and the last along b, 90° apart.", "Up to 9 eV, the mean ε₂, smoothed by 0.1 eV, has peaks of 11 at 2.3 eV, 6.6 at 3.2 eV and 6.2 at 6.4 eV.", "Light of 589 nm lies above the direct gap, so the index there is the real part of a complex one, which we haven't tested and which can change fast with the wavelength. The mean index doesn't rise from 656 nm to 486, where it is 3.32 and 2.08, so it has no Abbe number.", "Sunlight (AM1.5G) offers 26.2 mA/cm² above the band gap of 1.58 eV, of which a film 500 nm thick on a mirror, with no reflection at its front, absorbs 18.5. With only the radiative loss of a perfect absorber with that gap, a film's efficiency would be 21.6%. That is as uncertain as the absorption near the edge.", "The shift exceeds the gap that it corrects, so the strength of the absorption near the edge is uncertain. Where that absorption is strong, the index is uncertain too, even at long wavelengths. In a magnet one shift for all transitions is crude, and those within an ion's own shell, which colour many such crystals, are missing.", "HSE06 can hold up moments and open a false gap in a compound of a 4d or 5d metal that is really a metal, as many ruthenates and molybdates are.", "The remaining notes are on the crystal's structure and ground state.", "Without a U, the gap in r²SCAN of a compound with moments on an open d shell can be several times too narrow."]}, "run_times": {"this_property": ["HSE06 single point with band energies (40 atoms, 16 k-points, bands at 8 k-points, spin-polarised): 71 s on 32 vCPUs (AMD EPYC).", "r²SCAN single point with independent-particle optics (40 atoms, 210 k-points, 105-point k-mesh for the optics, 363 bands, k·p interpolation between the k-points, spin-polarised): 5.2 min on 16 vCPUs (AMD EPYC).", "r²SCAN single point with independent-particle optics (40 atoms, 210 k-points, 1 k-point for the optics, 126 empty bands, spin-polarised): 3.7 min on 16 vCPUs (AMD EPYC).", "Together these used 3.0 vCPU-hours."]}}